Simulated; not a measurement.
{"formula": "Tl4CdI6", "space_group": "P4/mnc", "property": "an insulator's optical gap, which is its quasiparticle gap less the exciton's binding", "method": {"name": "G₀W₀ with the Wannier–Mott model, starting from the crystal as relaxed in r²SCAN+rVV10", "program": "dft", "as_run": ["Optical gap by G₀W₀, with the Wannier–Mott model in place of the Bethe–Salpeter equation, in the DFT code, from r²SCAN's states on its structure from r²SCAN+rVV10. Spin–orbit coupling, phonons and the ions' screening are left out."], "by_quantity": ["optical gap: G₀W₀ and the Wannier–Mott model, for the lowest exciton, which may be dark or indirect; with the binding by the Wannier–Mott model"], "in_general": "The lowest singlet exciton's binding energy is taken off G₀W₀'s gap from r²SCAN, which copper can make 1 eV too low. Spin–orbit coupling, phonons and the ions' screening are left out. The result missed 45 measured optical gaps above 3 eV by 0.4 eV on average, against HSE06's 0.8. It was 0.3 eV too high in d⁰ and f⁰ oxides under 5 eV, probably partly because our basis is incomplete, and averaged 0.3 too low above 5 eV. The DFT code calculates the quasiparticle levels and solves the equation. Our own scripts extrapolate both in k-points and basis, subtract the binding from the gap, and use the Wannier–Mott formula for an exciton that is too wide.", "caveats": ["No parameter was fitted to measurement, but r²SCAN is G₀W₀'s usual start here because it came nearest to measured gaps in tests, which may have included this crystal."]}, "notes": ["Optical gap by G₀W₀, with the Wannier–Mott model in place of the Bethe–Salpeter equation, in the DFT code, from r²SCAN's states on its structure from r²SCAN+rVV10. Spin–orbit coupling, phonons and the ions' screening are left out."], "values": {"optical_gap_by_G₀W₀_and_the_Wannier–Mott_model_in_eV": "3.22 (with the binding by the Wannier–Mott model)", "energy_of_the_lowest_direct_exciton_by_G₀W₀_and_the_Wannier–Mott_model_in_eV": 3.22, "excess_of_the_least_direct_gap_over_the_band_gap_by_G₀W₀_before_the_exciton_in_eV": 0, "binding_energy_of_the_exciton_that_the_optical_gap_counts_in_eV": "0.08 (by the Wannier–Mott model)", "band_gap_by_G₀W₀_before_the_exciton_in_eV": 3.3, "is_found_to_have_a_dark_or_weak_lowest_exciton_with_no_bright_line_within_0.4_eV_(counted_as_no_if_its_brightness_isn't_calculated)": false}, "structure": {"cell": {"a": 9.102, "c": 9.706}, "sites": [["Tl", "8g", 0.1457, 0.6457, 0.25], ["Cd", "2a", 0, 0, 0], ["I", "4e", 0, 0, 0.2933], ["I", "8h", 0.1417, 0.3122, 0]], "relaxed_in": "r²SCAN+rVV10", "starting_structure": "a measured one from the Crystallography Open Database"}, "notes_on_the_results": {"notes": ["Band gap by G₀W₀: 3.30 eV, direct, at Γ.", "The bands' curvature at r²SCAN's least direct gap suggests an exciton with a radius of 15 Å, too wide for the equation's k-meshes, so the equation wasn't tried. The Wannier–Mott model stands in, with r²SCAN's masses and an electronic permittivity of 6.12 by perturbation theory. It gives a binding energy of 0.08 eV. The exciton's brightness isn't calculated.", "Optical gap: 3.22 eV, with a numerical error of about 0.07 eV.", "Spin–orbit coupling narrows r²SCAN's gap by 0.39 eV, which isn't included."], "on_the_method": {"caveats": ["The bands' curvature at r²SCAN's least direct gap suggests an exciton with a radius of 15 Å, too wide for the equation's k-meshes, so the equation wasn't tried. The Wannier–Mott model stands in, with r²SCAN's masses and an electronic permittivity of 6.12 by perturbation theory. It gives a binding energy of 0.08 eV."], "uncertainty_of_the_calculation": {"optical gap": "0.07 eV"}}}, "run_times": {"this_calculation": ["G₀W₀@r²SCAN quasiparticle energies with their ground state, 2 runs (22 atoms): 23 s (1 k-point, 2,171 bands, 105 eV screening cutoff) and 37 s (4 k-points, 2,000 bands, 100 eV screening cutoff) on 16 vCPUs.", "G₀W₀@r²SCAN quasiparticle energies with their ground state, 3 runs (22 atoms): from 46 s (2×2×2 k-mesh, 2,000 bands, 100 eV screening cutoff) to 4.5 min (1 k-point, 7,861 bands, 260 eV screening cutoff) on 60 vCPUs (AMD EPYC), summing to 6.3 min.", "G₀W₀@r²SCAN quasiparticle energies with their ground state (22 atoms, 1 k-point, 2,000 bands, 100 eV screening cutoff): 66 s on 4 vCPUs (AMD EPYC).", "r²SCAN single point, 2 runs (22 atoms): 15 s (3×3×3 k-mesh) and 28 s (54 k-points) on 4 vCPUs (AMD EPYC).", "r²SCAN single point with band energies, 2 runs (22 atoms): 17 s (3×3×3 k-mesh, bands at 52 k-points) and 41 s (54 k-points, bands at 53 k-points) on 16 vCPUs (AMD EPYC).", "r²SCAN single point with band energies (22 atoms, 3×3×3 k-mesh, bands at 5 k-points): 17 s on 4 vCPUs (AMD EPYC).", "r²SCAN DFPT permittivity and Born charges with their ground state (22 atoms, 36 k-points, 6×6×6 k-mesh for the field's response in a reduced basis): 8.0 min on 16 vCPUs (AMD EPYC).", "r²SCAN+SOC single point with band energies (22 atoms, 3×3×3 k-mesh, with a search for the band edges over many further k-points): 61 s on 16 vCPUs (AMD EPYC).", "Together these used 9.4 vCPU-hours."]}}